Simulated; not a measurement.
{"material": "amorphous Ge₃₈S₃₆Te₂₆", "family": "selector and phase-change alloys", "design": {"base": "Ge", "second": "Te", "second_percent": 26, "third": "S", "third_percent": 36, "fourth": null, "fourth_percent": 0}, "nominal_atomic_percent": {"Ge": 38.0, "S": 36.0, "Te": 26.0}, "method": "One cell of this glass, which learned potentials quenched from the melt and DFT then relaxed. One cell's values scatter about the glass's. The melts were cooled under a load, which was chosen to bring six trial glasses near their measured densities. So fast a quench leaves more disorder than a real glass has, and the composition may really crystallise or unmix. VASP then calculated the cells in r²SCAN+rVV10 at one k-point, without spin. A cell counts as relaxed if no force is over 0.15 eV/Å. A learned potential proposes how the ions follow a strain or a field, and directions in which it slides are pinned. That can leave one cell's modulus a fifth too high. The moduli are Voigt's averages, an upper bound. Neighbours are counted within 0.4 Å of the sum of their covalent radii but not across four-membered rings, and their means are over the atoms. The mean bond length averages each kind of bond's median. The formation energy is from the elements' crystals and molecules, whose runs had their own cutoff and k-meshes, with no correction. The electrons' responses are plain r²SCAN's. The spectrum is of independent electrons on a finer mesh, with the empty bands raised by HSE06's shift. Tauc's line is fitted where α is 100,000 to 400,000 per cm. The index is at 1550 nm, from that spectrum alone. The index leaves out the defects' absorption, below the Tauc gap or under 0.25 eV in r²SCAN. A nearly gapless cell's index can be a fifth from the others'.", "check_against_measurements": {"summary": "Against measurements on chalcogenide films and glasses, this method's mean error, and its root-mean-square error in a change, were: density 3% low and 4% (32 cases, and 1 with no value); Young's modulus 14% low and 20% (32 cases); index 7% high and 11% (18 cases); dielectric constant κ 4% high and 24% (8 cases, and 2 with no value); Tauc gap 22% low and 29% (27 cases). Over amorphous materials of all sorts, they were 1% high and 2% for 50 bond lengths, and 1% high and 13% for 53 coordination numbers. Between like materials the Tauc gap did no better than predicting no change. There were too few cases to judge dielectric constant κ. No formation energy or thermal conductivity was compared.", "properties": {"density": {"bar": "met", "least_change_taken_as_resolved": "10%"}, "Young's modulus": {"bar": "missed, with an error in a change of 20%, against a bar of 13% and 44% for predicting no change", "least_change_taken_as_resolved": "22%"}, "refractive index": {"bar": "missed, with an error in a change of 11%, against a bar of 3.5% and 22% for predicting no change", "least_change_taken_as_resolved": "13%"}, "mean bond length": {"bar": "missed, with an error in a change of 2.7% among films, against a bar of 2% and 22% for predicting no change", "least_change_taken_as_resolved": "4%"}, "mean coordination number": {"bar": "missed, with an error in a change of 13% (15% among films), against a bar of 10% and 69% for predicting no change", "least_change_taken_as_resolved": "17%"}}, "failed": {"Tauc gap, between like materials": "an error in a change of 29%, against a bar of 9% and 24% for predicting no change"}}, "atoms_in_the_cell": {"Ge": 38, "S": 36, "Te": 26}, "density_g_per_cm3": 4.09, "youngs_modulus_gpa": 24.355, "mean_coordination": 2.78, "mean_bond_length_angstrom": 2.438, "formation_energy_ev_per_atom": -0.13, "static_dielectric_constant": 12.8, "refractive_index": 3.027, "bulk_modulus_gpa": 16.801, "shear_modulus_gpa": 9.677, "electronic_dielectric_constant": 8.306, "hse06_gap_between_levels_at_gamma_ev": 0.989, "failures": [], "structure_from_the_learned_potential": {"cubic_cell_side_angstrom": 14.195, "positions_angstrom": {"Ge": [[7.808, 1.198, 2.284], [1.923, 7.67, 9.457], [1.156, 12.623, 10.307], [7.931, 5.622, 1.649], [2.796, 10.428, 1.573], [3.201, 4.274, 5.918], [5.65, 12.093, 9.386], [3.659, 7.433, 13.149], [13.292, 1.854, 6.226], [4.802, 0.681, 11.142], [3.213, 11.372, 7.179], [9.752, 3.925, 2.202], [2.153, 2.808, 4.208], [10.912, 6.362, 0.264], [3.177, 4.626, 8.894], [13.78, 12.69, 1.078], [5.032, 5.966, 9.872], [5.102, 7.748, 1.978], [11.501, 5.939, 11.03], [1.305, 9.104, 5.123], [13.711, 1.275, 13.118], [10.325, 8.255, 8.233], [10.751, 9.912, 0.945], [12.545, 3.634, 4.576], [5.43, 3.643, 3.098], [10.44, 13.213, 1.833], [8.454, 4.687, 9.264], [10.322, 11.952, 12.441], [1.692, 1.948, 11.943], [10.246, 1.024, 8.141], [7.211, 0.735, 8.799], [3.814, 4.788, 13.013], [11.587, 6.204, 7.704], [7.67, 10.221, 6.988], [5.586, 12.651, 2.044], [6.743, 11.58, 4.517], [13.511, 10.116, 8.21], [12.04, 2.074, 9.492]], "S": [[5.962, 12.951, 11.431], [9.124, 14.065, 3.433], [8.455, 12.013, 5.908], [3.983, 12.093, 0.623], [10.132, 4.571, 7.601], [13.428, 8.964, 6.301], [8.754, 6.193, 13.829], [10.405, 3.118, 4.182], [1.86, 5.447, 7.254], [4.067, 9.428, 3.127], [7.185, 11.134, 2.38], [5.172, 13.141, 4.189], [4.049, 2.997, 7.558], [5.755, 4.939, 11.684], [7.216, 7.4, 2.846], [6.089, 4.418, 1.081], [8.348, 1.996, 7.348], [6.33, 0.246, 0.935], [11.569, 4.367, 0.991], [9.02, 2.335, 0.836], [6.208, 2.133, 10.199], [5.528, 8.316, 14.075], [9.758, 13.591, 13.982], [5.924, 9.845, 5.667], [12.28, 7.022, 12.826], [5.693, 13.628, 7.774], [13.027, 6.171, 9.425], [7.175, 10.409, 9.165], [3.755, 2.163, 2.786], [8.908, 8.419, 6.541], [0.942, 13.777, 13.909], [13.671, 2.898, 8.201], [10.655, 11.196, 2.745], [7.109, 2.472, 3.982], [3.583, 11.345, 9.496], [12.447, 14.181, 2.112]], "Te": [[3.112, 5.934, 1.983], [4.279, 8.339, 10.683], [3.912, 1.679, 13.34], [5.145, 5.6, 4.812], [0.814, 11.392, 2.992], [11.574, 14.119, 6.243], [1.676, 9.009, 13.922], [9.17, 13.66, 9.886], [8.899, 9.847, 13.437], [3.007, 8.679, 7.17], [11.166, 3.415, 11.558], [0.345, 9.491, 10.515], [0.603, 12.308, 7.631], [11.374, 7.821, 2.281], [1.694, 4.491, 11.149], [11.041, 10.654, 8.863], [0.795, 4.569, 0.287], [12.7, 6.119, 5.366], [12.882, 14.099, 10.816], [1.274, 0.683, 5.38], [2.567, 0.767, 9.72], [9.216, 7.119, 10.393], [0.098, 3.094, 2.538], [1.12, 6.629, 3.893], [12.662, 10.922, 13.641], [6.634, 6.264, 7.941]]}}, "structure_relaxed_by_dft": {"cubic_cell_side_angstrom": 14.32, "positions_angstrom": {"Ge": [[7.884, 1.19, 2.269], [2.017, 7.762, 9.527], [1.101, 12.776, 10.394], [7.994, 5.628, 1.665], [2.821, 10.515, 1.617], [3.444, 4.241, 6.111], [5.655, 12.238, 9.414], [3.651, 7.561, 13.239], [13.399, 1.914, 6.271], [4.782, 0.64, 11.27], [3.183, 11.525, 7.135], [9.825, 3.951, 2.262], [2.277, 2.911, 4.345], [11.02, 6.364, 0.251], [3.254, 4.766, 9.079], [13.902, 12.795, 1.078], [5.078, 6.168, 10.035], [5.121, 7.768, 1.984], [11.569, 5.964, 11.071], [1.353, 9.093, 5.059], [13.782, 1.28, 13.225], [10.433, 8.33, 8.249], [10.848, 9.978, 0.913], [12.697, 3.64, 4.557], [5.515, 3.679, 3.129], [10.474, 13.28, 1.854], [8.468, 4.808, 9.282], [10.411, 12.041, 12.567], [1.664, 1.995, 12.047], [10.295, 1.049, 8.194], [7.264, 0.769, 8.927], [3.792, 4.927, 13.118], [11.667, 6.259, 7.682], [7.689, 10.37, 7.026], [5.614, 12.792, 2.045], [6.765, 11.703, 4.527], [13.694, 10.169, 8.22], [12.096, 2.079, 9.541]], "S": [[5.955, 13.016, 11.495], [9.174, 14.161, 3.452], [8.477, 12.153, 5.923], [3.979, 12.198, 0.656], [10.18, 4.636, 7.64], [13.581, 9.069, 6.284], [8.861, 6.209, 13.957], [10.535, 3.123, 4.23], [2.007, 5.457, 7.327], [4.058, 9.46, 3.166], [7.188, 11.237, 2.386], [5.215, 13.286, 4.197], [4.286, 3.129, 7.883], [5.734, 5.063, 11.829], [7.262, 7.388, 2.853], [6.203, 4.378, 1.077], [8.376, 2.02, 7.443], [6.356, 0.267, 0.93], [11.692, 4.429, 1.127], [9.165, 2.325, 0.867], [6.248, 2.099, 10.409], [5.545, 8.383, 14.203], [9.739, 13.628, 14.143], [5.94, 9.975, 5.703], [12.411, 6.946, 12.91], [5.73, 13.824, 7.852], [13.086, 6.24, 9.462], [7.209, 10.582, 9.207], [3.825, 2.203, 2.873], [8.947, 8.562, 6.603], [0.924, 13.951, 14.053], [13.728, 2.936, 8.274], [10.685, 11.245, 2.73], [7.206, 2.458, 3.967], [3.592, 11.487, 9.46], [12.503, 14.244, 2.092]], "Te": [[3.145, 6.045, 1.846], [4.324, 8.547, 10.806], [3.886, 1.684, 13.445], [5.437, 5.462, 5.016], [0.793, 11.438, 3.021], [11.676, 14.292, 6.301], [1.686, 9.178, 14.028], [9.23, 13.804, 9.982], [9.019, 9.864, 13.492], [2.98, 8.807, 7.188], [11.182, 3.428, 11.589], [0.349, 9.55, 10.552], [0.56, 12.445, 7.703], [11.536, 7.889, 2.22], [1.673, 4.585, 11.262], [11.221, 10.727, 8.842], [0.687, 4.24, 0.442], [12.939, 6.131, 5.384], [12.943, 14.204, 10.845], [1.338, 0.78, 5.589], [2.554, 0.766, 9.812], [9.294, 7.186, 10.427], [0.173, 2.77, 2.62], [1.38, 6.502, 3.996], [12.762, 11.037, 13.745], [6.671, 6.611, 8.112]]}}, "run_times": ["melt and quench on a learned NEP in LAMMPS, and an anneal on PET-MAD-S 1.6, 6 runs (100 atoms): 1,130 to 1,279 s each on 4 vCPUs (AMD EPYC).", "r²SCAN+rVV10 relaxation in VASP, 6 runs (100 atoms): 539 to 1,518 s each on 16 vCPUs (AMD EPYC, Intel Xeon).", "r²SCAN response to a field in VASP, 4 runs (100 atoms): 947 to 2,284 s each on 16 vCPUs (AMD EPYC, Intel Xeon).", "r²SCAN+rVV10 force constants in VASP, 4 runs (100 atoms): 481 to 673 s each on 16 vCPUs (AMD EPYC, Intel Xeon).", "r²SCAN+rVV10 elastic constants in VASP, 6 runs (100 atoms): 591 to 1,315 s each on 16 vCPUs (AMD EPYC, Intel Xeon).", "HSE06 levels in VASP, 4 runs (100 atoms): 121 to 412 s each on 16 vCPUs (AMD EPYC).", "r²SCAN optical spectrum in VASP, 4 runs (100 atoms): 338 to 1,409 s each on 16 vCPUs (AMD EPYC, Intel Xeon)."]}